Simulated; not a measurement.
{"formula": "FrTi3F9", "space_group": "C2/m", "property": "relaxed structure and formation energy", "method": {"name": "r²SCAN+U (U = 1.4 eV on Ti)", "program": "dft", "known_error": "On oxides and halides with a U in our tests, it missed measured formation enthalpies by 0.03 eV per atom and volumes by 1% on average."}, "notes": ["A learned potential took the relaxation's first steps, and DFT finished it. No distortion of lower symmetry was looked for, except any that an order of spins or orbitals brings, so the crystal may be unstable against one.", "The values with spin–orbit coupling rest on a further run, with no atom moved and the spins started along c. All the others leave it out.", "The hull is built from a list of measured and predicted phases of these elements, in the same method. Most of those were relaxed by a learned potential and then loosely by DFT, which in a few left the potential's cell as it was.", "The energies of the metals with a U, and of O₂, F₂ and Cl₂, each have a shift that is fitted to measured formation enthalpies.", "In our tests on fluorides of Cr and Co, the method favoured the metal's higher valence by about 0.2 eV per metal atom, which bears on the energy above the hull.", "The states at the Fermi level are averaged over about 0.1 eV.", "A label such as Ti1 counts that element's sites, in the structure's order.", "The formation energy is relative to bcc Fr (a calculated form, as the solid has never been made), Ti's fitted energy and F₂'s fitted energy.", "Nearly all the compounds of Fr from which the hull is built are copies of like elements' compounds, so a missing competing phase is likelier than usual.", "Francium has no stable isotope, so this crystal is radioactive.", "r²SCAN+U can choose the wrong magnetic order, or give one to a crystal that really has none.", "A U can give moments to a compound with one d electron that really has none, as it does the metal SrVO₃, and VO₂, whose ions really pair.", "With a U, an order of the d orbitals can distort a crystal far more than it really does."], "caution": "Some of these results are doubtful; see the notes after them.", "structure": {"cell": {"a": 7.734, "b": 13.357, "c": 3.971, "beta": 90.89}, "sites": [["Fr", "2a", 0, 0, 0], ["Ti", "2d", 0, 0.5, 0.5], ["Ti", "4f", 0.25, 0.25, 0.5], ["F", "2b", 0, 0.5, 0], ["F", "4e", 0.25, 0.25, 0], ["F", "4h", 0, 0.204, 0.5], ["F", "8j", 0.1987, 0.3985, 0.506]], "relaxed_in": "r²SCAN+U (U = 1.4 eV on Ti)", "before_relaxation": {"source": "a guess, made by putting other elements into another crystal's structure, with its cell estimated from like compounds, by learned potentials and a fit to DFT's volumes", "space_group": "P6/mmm", "cell": {"a": 7.707, "c": 3.975}, "sites": [["Fr", "1a", 0, 0, 0], ["Ti", "3g", 0.5, 0, 0.5], ["F", "3f", 0.5, 0, 0], ["F", "6m", 0.2096, 0.4192, 0.5]]}}, "values": {"formation_energy_eV_per_atom": -3.538, "energy_above_hull_meV_per_atom": 0, "band_gap_eV": 0.0, "states_at_fermi_level_per_eV_per_atom": 0.23, "unenhanced_sommerfeld_coefficient_mJ_per_K2_per_mol_of_atoms": 0.55, "density_g_per_cm3": 4.35, "volume_Å3_per_atom": 15.78, "magnetic_order": "ferromagnetic", "kind_of_order_is_decided_in_this_method": false, "net_moment_μB_per_formula_unit": 4.0, "formation_energy_with_spin_orbit_eV_per_atom": -3.538, "band_gap_with_spin_orbit_eV": 0.0, "states_at_fermi_level_with_spin_orbit_per_eV_per_atom": 0.23, "dimensions_of_bonding": 3, "is_polar": false, "nearest_neighbours_Å": {"Ti–F": 1.99, "Fr–F": 3.31}, "neighbours": {"Fr": "12 F (4 at 3.31, 4 at 3.37 and 4 at 3.38 Å) [6 more F at 3.86 to 3.87 Å]", "Ti1 and Ti2": "6 F at 1.99 to 2.05 Å [TiF₆ octahedron, angles 83 to 97°]", "F1 and F2": "2 Ti at 1.99 Å (180° apart)", "F3 and F4": "2 Ti at 2.02 to 2.05 Å (143 to 145° apart) and 2 Fr at 3.31 to 3.38 Å"}, "shortest_distances_of_other_pairs_Å": {"Ti–Ti": 3.86, "Fr–Fr": 3.97}, "lowest_mixture_of_other_formulas": [{"formula": "FrTiF4", "space_group": "P4/nmm", "share_of_atoms": 0.462, "formation_energy_eV_per_atom": -3.524, "structure_is_by_analogy": true}, {"formula": "TiF3", "space_group": "C2/c", "share_of_atoms": 0.308, "formation_energy_eV_per_atom": -3.682, "structure_is_from": "the Materials Project"}, {"formula": "TiF2", "space_group": "Fm-3m", "share_of_atoms": 0.231, "formation_energy_eV_per_atom": -3.371, "structure_is_from": "the Materials Project"}], "energy_above_that_mixture_meV_per_atom": -1}, "notes_on_the_results": {"notes": ["The crystal's relaxation began in space group P6/mmm with 13 atoms in the primitive cell, and didn't keep that symmetry.", "Through its 6 F, each Ti shares corners with 6 Ti (Ti–F–Ti 143 to 180°). That count leaves out Fr.", "No other structure of this formula was found to lie lower.", "The magnetic order is undecided, since the lowest states are too close to rank with confidence.", "Occupations of the d shells' natural orbitals, out of 1 for each spin, with U = 1.4 eV on Ti: Ti1, majority 0.99, 0.46, 0.15, 0.14, 0.07 and minority 0.14, 0.13, 0.06 × 2, 0.05; Ti2, majority 0.99, 0.37, 0.16, 0.14, 0.08 and minority 0.14 × 2, 0.07, 0.06, 0.05.", "The electrons with a U may settle in several states, and this is the lowest that a search found in this cell. The orbitals with a U have less symmetry than the starting structure, and the atoms were free to follow.", "The crystal comes out as a metal with its U, which suits insulators: a U favours moments, and an order of charges or orbitals that would open a gap can be missed."]}, "run_times": {"relaxation_and_ground_state": ["The learned potential PET-MAD, first guess at the structure, which DFT may not use (13 atoms): 9 s on 4 vCPUs (Intel Xeon).", "r²SCAN+U single point, 10 runs (13 atoms): from 19 s (32 k-points, spin-polarised, light settings) to 3.2 min (96 k-points, spin-polarised, light settings) on 4 vCPUs, summing to 14 min.", "r²SCAN+U single point, 8 runs (spin-polarised, light settings): from 24 s (13 atoms, 96 k-points) to 2.8 min (26 atoms, 48 k-points) on 16 vCPUs (AMD EPYC), summing to 8.7 min.", "r²SCAN+U search for the lowest filling of the orbitals, 3 runs (13 atoms, spin-polarised, light settings): from 39 s (12 k-points) to 10 min (16 k-points) on 4 vCPUs, summing to 13 min.", "r²SCAN+U relaxation, with its SCF unconverged, 3 runs (spin-polarised): from 2.5 min (13 atoms, 448 k-points) to 3.4 min (13 atoms, 250 k-points, 2 steps) on 16 vCPUs (AMD EPYC), summing to 8.8 min.", "r²SCAN+U relaxation, 6 runs (spin-polarised): from 2.6 min (13 atoms, 180 k-points, 6 steps) to 20 min (26 atoms, 224 k-points, 2 steps) on 16 vCPUs (AMD EPYC), summing to 48 min.", "r²SCAN+U relaxation, 2 runs (spin-polarised): 9.0 min (13 atoms, 448 k-points, 2 steps) and 15 min (26 atoms, 120 k-points, 6 steps) on 32 vCPUs (Intel Xeon).", "r²SCAN+U single point with band energies, 2 runs (13 atoms, 448 k-points, spin-polarised): 72 s (bands at 10 k-points) and 1.7 min (bands at 350 k-points) on 16 vCPUs (AMD EPYC).", "r²SCAN+U single point with density of states (13 atoms, 96 k-points, 768-point k-mesh for the density of states, spin-polarised): 48 s on 16 vCPUs (AMD EPYC).", "r²SCAN+U+SOC single point with density of states (13 atoms, 96 k-points, 768-point k-mesh for the density of states): 3.4 min on 16 vCPUs (AMD EPYC).", "Together these used 34 vCPU-hours."]}}